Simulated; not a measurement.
{"film": "amorphous In–Zn oxide (In:Zn = 1:2)", "defect": "one F in place of an O", "series": "F atoms in place of O in amorphous In–Zn oxide (In:Zn = 1:2), from site to site", "method": "Plane-wave PAW DFT in our DFT code, at the one k-point (¼, ¼, ¼) and at the film's own fixed lattice. r²SCAN found the structures, with the middle of a smooth cutoff at 330 eV in the searches and then at 540 eV. HSE06, DD-PBE0 and HISS are single points at those structures, at 510 eV. DD-PBE0 has 1/ε∞ = 0.249 of exact exchange, by the film's calculated ε∞, and HISS is a double range-separated hybrid. An even number of electrons was relaxed without spin, and then tested for a lower magnetic state in r²SCAN, but not in the hybrids. \"HSE06, relaxed\" is no single point, but has each structure converged again in HSE06. At each charge DFT relaxed starting structures about the site. Where a first round of those gave a form of the wanted sort, with an even number of electrons, a learned potential proposed more. The lowest form of that sort was taken, which needn't be the lowest in the cell. Where hops were searched, it then settled, step by step, into any lower minimum that it reaches with its charge kept, either over less than 0.2 eV or, if that minimum is no hop away, by a way no higher than its lowest hop. The film wasn't annealed about it. At +1 it's the ion F⁻ at the chosen O's site, or within 2.5 Å of it. At −1, r²SCAN searched for a form that traps two further electrons on metals, of which one lies within 4.2 Å of that site or of the ion. Where there is none, or the level (+1/−1) lies over the conduction edge, it's a shallow donor as far as this search shows, and any such trap is at most metastable. Its starts had the ion at or beside its site, so that form and level are for an ion that has had no time to diffuse away. Parting into a neutral vacancy and a distant ion is often lower, and is estimated apart, where both were calculated. That adds the vacancy's formation energy to that of the added ion that is its cell's lowest in r²SCAN, with no interaction or barrier. Charge 0 wasn't searched, since all three traps of one electron that we tested gave it to the band in a larger cell. A formation energy has the Fermi level at the same method's conduction edge, counts F from ½F₂ and O from ½O₂ at rest, and has Kumagai and Oba's correction for a charge's images. A level (q/q′) is the Fermi level at which those charges' lowest forms tie. Unless they say otherwise, levels are counted from the same method's conduction edge in the perfect cell, with its atoms at rest, so a positive one is in the band. The valence edge is that cell's highest filled level, and a level under it means that the holes would rather be in the band. Two charges' forms may lie at different places, and what is calculated from both then includes the energy of that move. The edges are from a 2×2×2 mesh through Γ. Electrons that spread over more than a quarter of the atoms are the band's, and give no value. Atoms' charges and spins, lengths and harmonic wavenumbers are r²SCAN's, the last with all but the defect's own atoms held. A free energy adds the ideal gases, those atoms' modes and an O₂'s spin states, less the chosen O's three modes for each O of the film that those atoms include or replace, and no other change in the film's vibrations or edges. To see whether the glass itself had relaxed, each of r²SCAN's forms was undone and relaxed, which can miss a gain. A form one hop away wasn't, and may include one. It's the end of a hop that was recorded, and others may end lower. In, Ga and Zn count as bonded to O, F or N within 2.65, 2.35 and 2.5 Å, and to Cl within 0.35 more. Two anions are bonded within 2.1 Å, or 2.3 with Cl. A metal's count of O leaves out an added O₂. Its bond to O is broken or made if it passes that length by 0.15 Å on both sides. Coordinates are in Å from the middle of the defect's anions, or from the O that has most of a lone hole, as are a form's distances to the chosen site and to other forms. The film's change leaves out any atom that is added or taken out, with its bonds.", "film's_making": "The film is modelled by 7 cubic, periodic and stoichiometric cells of 156 atoms, with no surface and no hydrogen of their own. A learned potential cooled each from a melt, at 10 K/ps from 1,900 to 700 K, at no pressure. 1 more of this film's cells was dropped for beginning to crystallise. r²SCAN relaxed the cells to zero pressure, though a cube keeps a shear stress of about 1 GPa, and aged them: it put a vacancy (neutral, and +2) or a proton at each O, or a hydride beside each metal atom, relaxed, undid that and relaxed again, and kept any form that was over 0.04 eV lower with no O–O or metal–metal bond. A wider search can still find lower ones. A sputtered or ALD film isn't made so, and its structure may differ.", "known_errors": "At 30 sites of ten such defects in three compositions, r²SCAN's search was repeated with up to twice the starts and other random shakes. Of their 55 forms, 51 kept their energy within 0.05 eV. The other four differed by 0.3 to 0.5 eV (20 to 35% of r²SCAN's mean gap), two each way, so a search can miss a lower form. The two that fell were among the five traps beside F or Cl, so the level (+1/−1) may well be too high, there by 0.15 eV. In cells four times as large, relaxed again in r²SCAN at the lower cutoff and with no new search, 55 formation energies moved by 0.13 eV, and 39 levels by 0.12 (root mean squares; both about 9% of that gap). Those of charged added O, of two holes and of two trapped electrons moved by up to 0.5. At the same structures, 16 r²SCAN levels differed in VASP by 0.04 eV, and 47 formation energies by 0.08 (root mean squares; 3 and 6% of that gap). From each method's conduction edge, 27 two-electron levels of added O, and of N, F or Cl in an O's place, lay on average 0.60 eV higher in r²SCAN than in the RPA with G₀W₀'s edge, and 0.42 higher in HSE06 (20 and 14% of G₀W₀'s gap). DD-PBE0's and HISS's differed from the RPA's by 2 and 4% of it (root mean squares).", "lab_check": "No energy or level of this defect in an amorphous film was compared with a measurement, so those and their trends with composition are unchecked. In crystals, the enthalpies of making ZnF₂ and GaF₃ from their metals' oxides and F₂, with O₂ given off, were compared with measured ones, at 298 K and with r²SCAN's harmonic modes. HSE06's were 2.5% off (0.05 eV for each F; a root mean square), within our bar of 0.2 eV, r²SCAN's and DD-PBE0's 3%, and HISS's 6%. In crystalline In₂O₃ and ZnO, r²SCAN's search found no form that traps further electrons. That agrees with measured films of In₂O₃ and (Mg,Zn)O, in which F is a shallow donor, though most of their F gives no carrier. HSE06's gap of amorphous InGaZnO₄ is 21% under measured ones, and DD-PBE0's and HISS's are 8 to 9% over.", "cell": {"atoms": "In24 Zn48 O84", "side_Å": 12.53, "film's_density_g/cm³": 6.17}, "site": "cell 2, site 96 (In2Zn2), an O that was chosen at random, apart from its cell's others", "that_O_in_the_perfect_film": {"its_metals_(and_how_many_O_each_has)": "Zn at 1.96 Å (4 O), Zn at 2.03 Å (4 O), In at 2.06 Å (5 O), In at 2.46 Å (6 O)", "Bader_charge_e": -1.27, "electron's_potential_energy_over_the_mean_at_O_eV": -0.32, "atoms_within_3.5_Å_of_it_xyz": "O 0.00 0.00 0.00; Zn -1.23 0.39 1.47; Zn 2.01 -0.27 -0.02; In -1.06 -1.04 -1.43; In 0.60 2.39 -0.01; O 0.15 1.83 1.93; O 1.84 -0.88 1.93; O -0.87 0.65 -2.77; Zn 0.15 -1.95 2.37; O -2.86 1.11 0.45; O 2.71 1.53 0.59; O 1.39 2.31 -1.94; O 2.78 -0.65 -1.72; O 0.20 -2.23 -2.57; O -1.38 3.06 -0.78"}, "cell's_gap_eV": {"r²SCAN": 0.82, "HSE06": 1.93, "DD-PBE0": 2.61, "HISS": 2.83, "HSE06, relaxed": 2.02}, "calculated_static_permittivity_in_the_correction": 14.1, "charges": [{"charge": "+1", "starting_structures": "24", "it_is": "a fluoride ion", "its_anions": [{"atom": "F", "its_metals_(and_how_many_O_each_has)": "Zn at 2.03 Å (3 O), Zn at 2.03 Å (4 O), In at 2.12 Å (4 O)", "Bader_charge_e": -0.78}], "from_the_chosen_site_Å": 1.1, "film's_change": {"furthest_move": "O by 1.40 Å", "move_over_0.5_Å": "5 O and 3 Zn", "bonds_broken": "2 In–O and 4 Zn–O", "bonds_made": "3 In–O and 7 Zn–O"}, "atoms_within_3.5_Å_xyz": "F 0.00 0.00 0.00; Zn -1.06 1.43 0.98; Zn 0.64 -1.06 1.60; In -0.45 -0.38 -2.03; O -1.40 -1.83 1.41; O -0.14 1.72 -2.09; O 2.44 0.05 1.21; O 0.54 2.58 1.13; O -1.22 -2.28 -1.39; O -1.49 0.61 2.60; O 1.75 -2.55 0.91; O -2.61 2.04 -0.03; In 0.82 3.23 -0.83", "its_own_atoms'_wavenumbers_cm⁻¹": [424, 319, 204], "formation_energy_eV": {"r²SCAN": -1.93, "HSE06": -1.85, "DD-PBE0": -1.55, "HISS": -1.63, "HSE06, relaxed": -1.82}, "of_which_the_images'_correction_in_r²SCAN_eV": 0.08, "to_add_for_a_free_energy_eV": {"against": "1 bar of F₂ and 0.2 bar of O₂"}}, {"charge": "−1", "starting_structures": "54, of which 33 shared their charge with a band, or had no bond to hold it", "it_is": "a fluoride ion, with two electrons trapped near it", "its_anions": [{"atom": "F", "its_metals_(and_how_many_O_each_has)": "Zn at 2.01 Å (3 O), In at 2.19 Å (3 O), Zn at 2.24 Å (3 O)", "Bader_charge_e": -0.81}], "trapped_electrons": {"of_the_highest_filled_level": "In with 3 O has 25% (and gains 0.77 e), In with 5 O has 5% (and gains 0.16 e), Zn with 4 O has 5% (and gains 0.12 e)", "closest_of_those_metals": "In–Zn at 2.85 Å, against 3.46 in the perfect film"}, "from_the_chosen_site_Å": 1.65, "film's_change": {"furthest_move": "In by 1.51 Å", "move_over_0.5_Å": "1 In, 2 Zn and 2 O", "bonds_broken": "3 In–O and 1 Zn–O", "bonds_made": "1 In–O and 1 Zn–O"}, "atoms_within_3.5_Å_xyz": "F 0.00 0.00 0.00; Zn -0.12 1.40 1.43; In 1.76 0.44 -1.23; Zn -1.64 -0.98 -1.17; O -0.45 -1.70 2.07; O -1.63 2.19 0.42; O -0.83 -2.64 -0.76; Zn 1.51 -1.04 2.30; O -1.94 0.53 -2.25; Zn -2.34 -1.08 1.78; O 1.52 -1.23 -2.47; O 0.67 1.60 -2.71; O -3.17 -0.60 0.11; In -1.28 2.43 -1.81; O -0.56 0.82 3.14; O 1.48 2.55 1.73", "its_own_atoms'_wavenumbers_cm⁻¹": [337, 298, 165], "trapped_electrons'_Kohn–Sham_level_from_the_conduction_edge_eV": {"r²SCAN": -0.11, "HSE06": -0.64, "DD-PBE0": -1.28, "HISS": -1.07, "HSE06, relaxed": -0.71}, "formation_energy_eV": {"r²SCAN": 0.26, "HSE06": -0.03, "DD-PBE0": -0.32, "HISS": -0.32, "HSE06, relaxed": -0.05}, "of_which_the_images'_correction_in_r²SCAN_eV": 0.08, "to_add_for_a_free_energy_eV": {"against": "1 bar of F₂ and 0.2 bar of O₂"}}], "between_the_charges'_forms_in_r²SCAN_Å": {"+1 and −1": 1.0}, "levels_from_the_conduction_edge_eV": {"(+1/−1)": {"r²SCAN": 1.09, "HSE06": 0.91, "DD-PBE0": 0.62, "HISS": 0.66, "HSE06, relaxed": 0.88}}, "stablest_of_these_charges_at_the_conduction_edge,_before_any_hop": {"r²SCAN": "+1", "HSE06": "+1", "DD-PBE0": "+1", "HISS": "+1", "HSE06, relaxed": "+1"}, "those_methods_agree_on_it": true, "formation_energy_of_this_site's_bare_vacancy,_before_any_settling_elsewhere,_by_charge_eV": {"+2": {"r²SCAN": 4.25, "HSE06": 4.3, "DD-PBE0": 4.92, "HISS": 5.34, "HSE06, relaxed": 4.32}, "0": {"r²SCAN": 2.59, "HSE06": 2.31, "DD-PBE0": 2.33, "HISS": 2.77, "HSE06, relaxed": 2.31}}, "energy_of_filling_it_from_½F₂,_with_electrons_at_the_conduction_edge_eV": {"from charge 0 to +1": {"r²SCAN": -4.52, "HSE06": -4.17, "DD-PBE0": -3.88, "HISS": -4.41, "HSE06, relaxed": -4.13}, "from charge +2 to +1": {"r²SCAN": -6.18, "HSE06": -6.15, "DD-PBE0": -6.48, "HISS": -6.98, "HSE06, relaxed": -6.14}}, "if_it_parts_into_that_vacancy_and_a_distant_ion": {"added_ions_compared_in_this_cell": 2, "formation_energy_of_the_lowest_at_−1_eV": {"r²SCAN": -2.97, "HSE06": -2.86, "DD-PBE0": -3.18, "HISS": -3.39, "HSE06, relaxed": -2.89}, "its_sum_with_the_neutral_vacancy's_eV": {"r²SCAN": -0.38, "HSE06": -0.55, "DD-PBE0": -0.85, "HISS": -0.62, "HSE06, relaxed": -0.58}, "that_sum_over_the_searched_form_at_−1_eV": {"r²SCAN": -0.64, "HSE06": -0.52, "DD-PBE0": -0.53, "HISS": -0.3, "HSE06, relaxed": -0.52}, "level_(+1/−1)_with_that_sum,_from_the_conduction_edge_eV": {"r²SCAN": 0.77, "HSE06": 0.65, "DD-PBE0": 0.35, "HISS": 0.51, "HSE06, relaxed": 0.62}}, "notes": ["At charge +1, this is the form into which it settled while its hops were searched, 0.34 eV under the first search's lowest in r²SCAN. ", "At charge −1, in r²SCAN, the highest filled level lies over the conduction edge or within 0.3 eV of it, so in a larger cell the band may take its electrons.", "In r²SCAN, HSE06, DD-PBE0, HISS and relaxed HSE06 it's a shallow donor here, unless the ion can leave its site behind, and this form at −1 is at most metastable."], "note_on_the_runs": "A run of rough relaxations has up to four, with the time of all and the steps of the longest.", "run_times": ["rough r²SCAN relaxations of a search, in our DFT code, 45 runs (156 atoms): 59 to 2,281 s each on 4 vCPUs (AMD EPYC, Intel Xeon).", "relaxations with a learned potential, and not DFT (156 atoms): 6 s on one shared H100.", "r²SCAN relaxation and single point, in our DFT code, 7 runs (156 atoms): 129 to 549 s each on 8 vCPUs (AMD EPYC, Intel Xeon).", "single points in HSE06, DD-PBE0, HISS, with the search for lower states, in our DFT code, 4 runs (156 atoms): 38 to 49 s each on one H100.", "HSE06 relaxation and single point, in our DFT code, 4 runs (156 atoms): 25 to 32 s each on one H100.", "r²SCAN force constants by finite differences, in our DFT code, 4 runs (156 atoms): 167 to 531 s each on 8 vCPUs (AMD EPYC, Intel Xeon).", "the molecule F₂ in each method, with its modes, in our DFT code (2 atoms): 186 s on 8 vCPUs (AMD EPYC).", "the molecule O₂ in each method, in our DFT code (2 atoms): 65 s on one H200.", "rough r²SCAN relaxations of a search, in our DFT code (156 atoms): 37 s on 8 vCPUs (AMD EPYC).", "single points in r²SCAN, HSE06, DD-PBE0, HISS, with the search for lower states, in our DFT code (156 atoms): 104 s on one H100.", "single points in HSE06, with the search for lower states, in our DFT code (156 atoms): 34 s on one H100."]}